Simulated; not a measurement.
{"formula": "YbRh2Si2", "space_group": "I4/mmm", "property": "orbital make-up of the electronic states", "method": {"name": "r²SCAN, with Löwdin's projections of the states", "program": "our DFT code", "known_error": "In our tests on 61 crystals, our DFT code and VASP agreed within 0.05 eV on a centre and 1 point on a share nine times in ten, but another choice of orbitals often changes a share by 10 to 60% of itself, and typically moves a centre by 0.1 eV, or by 0.3 for an early metal's d and 0.7 for a metal's p."}, "notes": ["Our DFT code projects the states on free atoms' orbitals, made orthogonal by Löwdin's method, and our own script averages over energy, so counts and shares are approximate.", "A shell's centre is the mean energy of the middle 80% of its filled states, over all its element's atoms, and its marks are the means around their 10% and 90% points. Its count includes its share of the bonds, so a formally empty shell has one too.", "Energies are from the Fermi level, and states are counted down to −12 eV, or −17 for Yb 5d and Si 3p. A shell may have gaps between its marks, so its centre is a mean and needn't be a level. Weight in a distant band can pull a mark far out, and the centre too.", "Densities of states are of both spins, and are converged to about 5%, except beside narrow peaks and in dips. Those at the Fermi level are averaged over about 0.1 eV, so beside a steep edge they take in its tail.", "The rest of the states lies in shells that aren't named, such as most elements' outer s, or in no orbital, as between the atoms. Most metals' empty p shells aren't projected on, so their neighbours' counts and shares take in part of that weight.", "The d shell of Yb is wide enough to take in part of the neighbours' states, so its weight in the filled states and at the Fermi level can be too high.", "These states are calculated without spin–orbit coupling, which would split Yb 4f.", "The remaining notes are on the crystal's structure and ground state.", "r²SCAN binds trivalent Yb too weakly, by about 0.6 eV for each Yb atom beyond its usual error, and divalent YbCl₂ by 0.4, in our tests against measurement. It also puts Yb's filled 4f levels too high, which narrows the gap of a compound of divalent Yb or closes it."], "caution": "The crystal's structure or ground state is in some doubt; see the notes after the results.", "values": {"filled_shells": {"Yb 5d": {"electrons_per_atom": 1.9, "centre_eV": -4.13, "lower_mark_eV": -9.6, "upper_mark_eV": -0.6}, "Yb 4f": {"electrons_per_atom": 13.7, "centre_eV": -0.51, "lower_mark_eV": -0.7, "upper_mark_eV": -0.2}, "Rh 4d": {"electrons_per_atom": 8.4, "centre_eV": -3.44, "lower_mark_eV": -5.7, "upper_mark_eV": -1.6}, "Si 3p": {"electrons_per_atom": 2.7, "centre_eV": -4.0, "lower_mark_eV": -6.5, "upper_mark_eV": -1.2}}, "states_at_the_fermi_level_per_eV_per_atom": 0.69, "mean_states_per_eV_per_atom_in_ranges_from_the_fermi_level": {"−1.5 to 0 eV": 2.18, "−0.3 to 0 eV": 1.69, "0 to 0.3 eV": 0.47, "0 to 1.5 eV": 0.51}, "shares_at_the_fermi_level_percent": {"Yb 4f": 60, "Rh 4d": 14, "Si 3p": 10, "Yb 5d": 9, "the rest": 6}, "states_at_the_fermi_level_per_eV_per_atom_of_its_element": {"Yb 5d": 0.32, "Yb 4f": 2.09, "Rh 4d": 0.25, "Si 3p": 0.18}}, "structure": {"cell": {"a": 4.042, "c": 9.938}, "sites": [["Yb", "2a", 0, 0, 0], ["Rh", "4d", 0, 0.5, 0.25], ["Si", "4e", 0, 0, 0.376]], "relaxed_in": "r²SCAN", "starting_structure": "a calculated one from the Materials Project"}, "ground_state": {"method": "r²SCAN", "program": "our DFT code", "energy_above_hull_meV_per_atom": 0, "magnetic_order": "ferromagnetic", "kind_of_order_is_decided_in_this_method": false}, "notes_on_the_results": {"notes": ["Within 1.5 eV of the Fermi level the density of states, per eV and atom and averaged over about 0.1 eV, is highest (8.20) at −0.55 eV. It stays above half of that from −0.68 to −0.43 eV. Within 1.5 eV of the Fermi level it is lowest (0.28) at −1.40 eV.", "The remaining notes are on the crystal's structure and ground state.", "The magnetic order is undecided, since the lowest states are too close to rank with confidence. DFT often gives a metal weak moments that the real one lacks, so this one's may not be real.", "Spin–orbit coupling takes the ground state's density of states at the Fermi level from 0.69 to 1.10 per eV per atom. So large a change may come from a sharp peak, and is then unreliable.", "Spin–orbit coupling takes the ground state's largest spin moment from 0.27 to 0.13 μB."]}, "run_times": {"this_property": ["Our DFT code, r²SCAN single point with density of states (5 atoms, 10×10×10 k-mesh, 18×18×18 k-mesh for the density of states, spin-polarised): 21 s on 16 vCPUs (AMD EPYC)."]}}